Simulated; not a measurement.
{"formula": "Hf2ZrZn6", "space_group": "P6/mmm", "property": "orbital make-up of the electronic states", "method": {"name": "r²SCAN, with Löwdin's projections of the states", "program": "our DFT code", "known_error": "In our tests on 61 crystals, our DFT code and VASP agreed within 0.05 eV on a centre and 1 point on a share nine times in ten, but another choice of orbitals often changes a share by 10 to 60% of itself, and typically moves a centre by 0.1 eV, or by 0.3 for an early metal's d and 0.7 for a metal's p."}, "notes": ["Our DFT code projects the states on free atoms' orbitals, made orthogonal by Löwdin's method, and our own script averages over energy, so counts and shares are approximate.", "A shell's centre is the mean energy of the middle 80% of its filled states, over all its element's atoms, and its marks are the means around their 10% and 90% points. Its count includes its share of the bonds, so a formally empty shell has one too.", "In our tests against measurement (in arXiv:1505.05245 and arXiv:2007.11150), r²SCAN put the d states of Zn and Cd 1.6 to 3.2 eV too high.", "Energies are from the Fermi level, and states are counted down to −17 eV. A shell may have gaps between its marks, so its centre is a mean and needn't be a level. Weight in a distant band can pull a mark far out, and the centre too.", "Densities of states are of both spins, and are converged to about 5%, except beside narrow peaks and in dips. Those at the Fermi level are averaged over about 0.1 eV, so beside a steep edge they take in its tail.", "The rest of the states lies in shells that aren't named, such as most elements' outer s, or in no orbital, as between the atoms. Most metals' empty p shells aren't projected on, so their neighbours' counts and shares take in part of that weight.", "These states are calculated without spin–orbit coupling, which would split Hf 5d."], "structure": {"cell": {"a": 7.395, "c": 3.167}, "sites": [["Hf", "2c", "1/3", "2/3", 0], ["Zr", "1a", 0, 0, 0], ["Zn", "6k", 0.3341, 0, 0.5]], "relaxed_in": "r²SCAN", "starting_structure": "a calculated one from the Alexandria database"}, "values": {"filled_shells": {"Hf 5d": {"electrons_per_atom": 3.7, "centre_eV": -1.94, "lower_mark_eV": -5.9, "upper_mark_eV": -0.2}, "Zr 4d": {"electrons_per_atom": 3.6, "centre_eV": -1.7, "lower_mark_eV": -5.6, "upper_mark_eV": -0.2}, "Zn 3d": {"electrons_per_atom": 9.9, "centre_eV": -7.27, "lower_mark_eV": -7.8, "upper_mark_eV": -6.7}}, "states_at_the_fermi_level_per_eV_per_atom": 0.61, "mean_states_per_eV_per_atom_in_ranges_from_the_fermi_level": {"−1.5 to 0 eV": 0.65, "−0.3 to 0 eV": 0.69, "0 to 0.3 eV": 0.5, "0 to 1.5 eV": 0.34}, "shares_at_the_fermi_level_percent": {"Hf 5d": 49, "Zr 4d": 28, "Zn 3d": 3, "the rest": 21}, "states_at_the_fermi_level_per_eV_per_atom_of_its_element": {"Hf 5d": 1.35, "Zr 4d": 1.52, "Zn 3d": 0.023}}, "ground_state": {"method": "r²SCAN", "program": "our DFT code", "energy_above_hull_meV_per_atom": 14, "magnetic_order": "none"}, "notes_on_the_results": {"notes": ["Within 1.5 eV of the Fermi level the density of states, per eV and atom and averaged over about 0.1 eV, is highest (0.81) at −0.40 eV. It stays above half of that from −1.93 to +0.33 eV, which reaches beyond those 1.5 eV. Within 1.5 eV of the Fermi level it is lowest (0.23) at +1.10 eV."]}, "run_times": {"this_property": ["Our DFT code, r²SCAN single point with density of states (9 atoms, 396 k-points, 2,100-point k-mesh for the density of states): 46 s on 4 vCPUs (AMD EPYC)."]}}